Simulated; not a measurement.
{"fragment": "SiH3CH3", "formula": "SiCH6", "covered_by": "CH2CHCH2*, 4 in the cell, or 2.5 a nm²", "face": "IrSi(011)", "about": "Part of a network of reactions for the thermal atomic layer deposition of IrSi on itself. The slab was cut from the crystal at rev-vdW-DF2's lattice (a = 5.556, b = 3.295, c = 6.265 Å), and is 7.4 Å thick, with its lowest 50% of atoms held and Si outermost. In rev-vdW-DF2 it had the lowest surface energy, by only 1 to 3%, of 38 endings of 9 low-index faces that aren't polar, each in its smallest cell, at chemical potentials midway between those of the film's equilibria with its two neighbouring solids. In rev-vdW-DF2's tests of this slab with Cl, CO and an adatom, a finer k-mesh than the energies' moved an energy of adsorption by up to 0.03 eV (1.6%), and more held layers by 0.07 eV (4.1%), where the percentages are of those energies' mean size.", "method": "Plane-wave PAW DFT in our DFT code. rev-vdW-DF2 made the structures and vibrations, from starts that learned potentials proposed, and r²SCAN+rVV10, optB88-vdW and RPBE are single points on those structures. optB88-vdW is close kin to rev-vdW-DF2, so their agreement shows little. RPBE has no dispersion, so it binds large fragments too weakly, to the slab and to each other. A star marks what is adsorbed. Energies are electronic, with no zero-point energy unless they say so. PET-MAD ran with D3 dispersion. The slab is Ir48Si48, with its lowest 48 atoms held, in a cell of 1.57 nm² by 27.5 Å, with a dipole correction. Its k-mesh is 2×2 shifted for structures and 2×2 shifted for energies, which are extrapolated from a Gaussian smearing of 0.2 eV. Each energy had a search for lower electronic states. rev-vdW-DF2's also tested for a magnet, and the other methods have spin only where it found one. In a bond or a structure the slab's atoms are marked (s) and the layer's (l), and z is from the slab's highest atom under the layer alone. Atoms count as bonded within 1.22 times the sum of their covalent radii plus 0.1 Å, and hollows of different stacking aren't told apart. Wavenumbers are with the slab held still, so by the reduced mass the stretch of a bond to one of its atoms is too low, by up to about half where that atom is much the lighter. The layer is held still too, so the stretch of a heavy atom's bond to one of its light atoms can be several times too low. The layer's copies are spectators, and whatever the equation names is added to them. Every structure has that same count, which stay whole on the slab but are arranged anew, and its energy is taken against the layer alone, as its own search arranged it, which needn't be the lowest way. What is added can squeeze the spectators into the rest of a small cell, which can cost more than on a wide face at this coverage. Only a metal atom that is added, bare or in a complex, may bond to spectators, and not if one of its ligands is their like. Any other bond to one counts as another species, and so as another step. Whether such a layer would form, or last at a process's temperature, isn't tested here.", "the_layer_alone_in_rev-vdW-DF2": {"copies_by_their_bonds": {"C to 1 Ir; C to 1 Si (×2)": 4}}, "known_errors": ["Against 9 binding energies of H, O and small molecules on Ru, Rh and Ir, derived from measurements, the mean absolute error was 0.33 eV (29% of the mean size) in rev-vdW-DF2, 0.49 (43%) in r²SCAN+rVV10, 0.33 (29%) in optB88-vdW and 0.29 (25%) in RPBE. In rev-vdW-DF2, all of them were too strong. RPBE's error is mostly that of NH₃ and two alkanes, which it binds too weakly or not at all. In rev-vdW-DF2, 7 differences between them of over 0.2 eV (0.61 on average) were 25% off, and 100% had the right sign. So rev-vdW-DF2 missed our pass mark (0.2 eV and 25%, with differences under 50% off and 85% right in sign). Trends between faces are barely tested. No measured case had a halogen, a precursor or a large ligand, or was on Mo or a compound.", "That check is of clean faces. Among spectators only two values were checked, water's binding among O on Ru and CO's barrier to burning among O on Rh (with 0.44 of a layer, against the measured 0.5), and the mean absolute error was 0.18 eV (20% of the mean size) in rev-vdW-DF2, 0.33 (37%) in r²SCAN+rVV10, 0.18 (21%) in optB88-vdW and 0.27 (30%) in RPBE. These are too few for a pass.", "A lower arrangement may exist. A fragment that is no step's reactant has seldom had such a start.", "Of 161 random states and tops on covered faces, a search twice as long from another seed found one lower by over 0.1 eV for 29 (18%), by 1.12 eV at most, and only a higher one for 25. It found one for 1 of the 2 that had none.", "In 14 random cases with no spin in the narrower cells, VASP's r²SCAN+rVV10 gave the saddles' heights over their two ends within 0.008 eV of this program's on average (1.0% of their mean size), and 0.04 eV at worst."], "search": "The learned potential PET-MAD relaxed 56 starts, and then 32 changes to the lowest. The starts brought the free molecule down onto the layer or into a hole in it, or took its poses from the clean face, so a lower form may lie behind a barrier. Some were set aside, as it broke up (2 starts). Another learned potential relaxed the lowest again. DFT relaxed 4 of the proposed structures.", "reaction": "SiH3CH3(g) → SiH3CH3*", "its_energy_eV": {"covered": {"rev-vdW-DF2": -0.3, "r²SCAN+rVV10": -0.31, "optB88-vdW": -0.4, "signs": "differ, but only by RPBE's"}, "clean": {"rev-vdW-DF2": -0.39, "r²SCAN+rVV10": -0.49, "optB88-vdW": -0.41, "RPBE": 0.14}}, "rise_from_the_clean_face_eV": {"rev-vdW-DF2": 0.08, "optB88-vdW": 0.01, "signs": "too near zero to tell"}, "in_rev-vdW-DF2": {"bonded": "it lies clear of the slab", "bonded_on_the_clean_face": "no bond to the slab", "bonds_to_the_slab_Å": "none, and the nearest contact is 3.38 Å", "own_bonds_Å": {"C1–H2": 1.1, "C1–H3": 1.1, "C1–H4": 1.1, "C1–Si5": 1.88, "Si5–H6": 1.49, "Si5–H7": 1.49, "Si5–H8": 1.5}, "bader_charge_e": -0.01, "bader_charges_e": {"C1": -0.73, "H2": 0.03, "H3": 0.01, "H4": 0.01, "Si5": 2.66, "H6": -0.67, "H7": -0.67, "H8": -0.66}, "work_function_eV": {"the_layer_alone": 4.29, "with_it": 4.39}, "wavenumbers_cm-1": "38 46 57 75 98 148 245 511 515 686 860 863 912 930 937 1244 1408 1413 2144 2152 2158 2923 2997 3021", "to_the_nearest_spectators_Å": ["H2–H(l) 2.41", "H3–H(l) 2.46", "C1–H(l) 2.90"], "structure_Å": "C1 0.00 0.00 3.36; H2 0.14 -0.22 2.29; H3 -1.02 0.39 3.50; H4 0.71 0.80 3.64; Si5 0.27 -1.52 4.42; H6 1.70 -1.97 4.36; H7 -0.06 -1.24 5.85; H8 -0.59 -2.65 3.96; H(l) 2.50 0.12 1.96; H(l) -3.02 -0.09 2.14; H(l) -0.63 2.71 2.53"}, "doubts": ["Some of these results are doubtful; see the notes after them."], "notes_on_the_results": {"doubts": ["On PET-MAD 8 of 40 starts of SiH3CH3* on the clean face broke up, so it may split as it lands. Its state is only the lowest that stayed whole."]}, "run_times": ["a search for a fragment's layers with the learned potential PET-MAD (208 atoms): 10,047 s on 16 vCPUs (AMD EPYC).", "anneals by molecular dynamics, and relaxations with a learned potential, and not DFT (128 atoms): 137 s on one shared H100.", "relaxations with a learned potential, and not DFT, 2 runs (128 to 136 atoms): 2 s each on one shared H100.", "rev-vdW-DF2 relaxation of a slab in our DFT code, 8 runs (128 to 136 atoms): 119 to 466 s each on 16 vCPUs (AMD EPYC, Intel Xeon).", "rev-vdW-DF2 single point on a slab in our DFT code, with a search for lower electronic states, 4 runs (128 to 136 atoms): 56 to 772 s each on 16 vCPUs (AMD EPYC, Intel Xeon).", "a search for a fragment's poses with the learned potential PET-MAD (104 atoms): 305 s on 16 vCPUs (AMD EPYC).", "a search for a fragment's poses among spectators with the learned potential PET-MAD (136 atoms): 510 s on 16 vCPUs (AMD EPYC).", "r²SCAN+rVV10 single point on a slab in our DFT code, with a search for lower electronic states, 2 runs (128 to 136 atoms): 270 s each on 16 vCPUs (AMD EPYC, Intel Xeon).", "optB88-vdW single point on a slab in our DFT code, with a search for lower electronic states, 2 runs (128 to 136 atoms): 45 to 49 s each on 16 vCPUs (AMD EPYC).", "RPBE single point on a slab in our DFT code, with a search for lower electronic states, 2 runs (128 to 136 atoms): 31 to 44 s each on 16 vCPUs (AMD EPYC, Intel Xeon).", "rev-vdW-DF2 force constants of an adsorbate by finite differences in our DFT code, 2 runs (136 atoms): 512 to 1,245 s each on 16 vCPUs (AMD EPYC, Intel Xeon)."]}